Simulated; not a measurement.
{"formula": "Ba4TiP4", "space_group": "P4_2/nmc", "property": "relaxed structure and formation energy", "method": {"name": "r²SCAN+rVV10", "program": "dft"}, "notes": ["A learned potential took the relaxation's first steps, and DFT finished it. No distortion of lower symmetry was looked for, except any that an order of spins or orbitals brings, so the crystal may be unstable against one.", "The hull is built from a list of measured and predicted phases of these elements, in the same method. Most of those were relaxed by a learned potential and then loosely by DFT, which in a few left the potential's cell as it was.", "In our tests the cohesive energies of 22 transition metals missed by 0.4 eV per atom on average, and a compound carries its elements' errors in proportion."], "caution": "Some of these results are doubtful; see the notes after them.", "structure": {"origin_choice": 2, "cell": {"a": 9.15, "c": 6.826}, "sites": [["Ba", "8g", 0.25, 0.0245, 0.5806], ["Ti", "2a", 0.75, 0.25, 0.75], ["P", "8g", 0.25, 0.5318, 0.0547]], "relaxed_in": "r²SCAN+rVV10", "before_relaxation": {"source": "a calculated one from the Alexandria database", "space_group": "P4_2/nmc", "origin_choice": 2, "cell": {"a": 9.219, "c": 6.89}, "sites": [["Ba", "8g", 0.25, 0.0242, 0.5805], ["Ti", "2a", 0.75, 0.25, 0.75], ["P", "8g", 0.25, 0.5325, 0.0545]]}}, "values": {"formation_energy_eV_per_atom": -1.296, "energy_above_hull_meV_per_atom": 25, "cohesive_energy_eV_per_atom": 4.41, "band_gap_eV": 0.93, "gap_is_direct": false, "least_direct_gap_eV": 0.98, "density_g_per_cm3": 4.19, "volume_Å3_per_atom": 31.75, "magnetic_order": "none", "dimensions_of_bonding": 3, "is_polar": false, "nearest_neighbours_Å": {"Ti–P": 2.4, "Ba–P": 3.28}, "neighbours": {"Ba": "6 P at 3.28 to 3.63 Å and 1 Ti at 3.38 Å [BaP₆ octahedron, uneven bonds, angles 68 to 102°]", "Ti": "4 P at 2.40 Å [TiP₄ tetrahedron]", "P": "1 Ti at 2.40 Å and 6 Ba at 3.28 to 3.63 Å"}, "lowest_mixture_of_other_formulas": [{"formula": "Ba5P4", "space_group": "Cmce", "share_of_atoms": 0.8, "formation_energy_eV_per_atom": -1.291, "structure_is_from": "the Materials Project"}, {"formula": "Ti3P2", "space_group": "Pnma", "share_of_atoms": 0.111, "formation_energy_eV_per_atom": -1.294, "structure_is_by_analogy": true}, {"formula": "TiP", "space_group": "P6_3/mmc", "share_of_atoms": 0.089, "formation_energy_eV_per_atom": -1.333, "structure_is_from": "the Materials Project"}], "energy_above_that_mixture_meV_per_atom": -2}, "measured": ["Measured on Ba4TiP4 (P-43n): volume 31.70 Å³/atom (diffraction)."], "notes_on_the_results": {"notes": ["Through its 6 P, Ba shares a face with 1 Ti, edges with 12 Ba, and corners with 6 Ba (Ba–P–Ba 162 to 163°) and 3 Ti. Through its 4 P, Ti shares faces with 4 Ba, and corners with 12 Ba.", "The formation energy is relative to bcc Ba, ω-Ti (lower in r²SCAN+rVV10 than its usual form) and black P (measured enthalpies usually start from red P or else from white P, which lies higher).", "The crystal lies 25 meV per atom above another structure of this formula, a measured one (COD 1536172) in space group P-43n. That structure has a formation energy of −1.321 eV per atom and 31.7 Å³ per atom, and is listed with 72 atoms in its primitive cell. On its own mesh of k-points, that structure's gap is 1.3 eV in r²SCAN+rVV10.", "No moments survive from a start with parallel spins.", "The band gap is indirect, from Γ to a point near k = (0.01, 0.01, 0.13). At their nearest, the two edges' k-points lie 0.12 Å⁻¹ apart. The least direct gap lies at a point near k = (0, 0, 0.07). Here k is in the reciprocal axes of the conventional cell.", "At its size, the gap in r²SCAN+rVV10 is typically 20 to 40% too narrow, by our tests, and can be under half the real one."], "on_the_method": {"known_error": "On compounds with a large volume per atom in our tests, it missed measured formation enthalpies by 0.06 eV per atom and volumes by 1.7% on average. Its competing phases and elements may have used any of our builds. Put on one zero, their energies agreed within 0.13 meV per atom in nine of ten, but about one magnetic run in fifty ended in another state."}}, "run_times": {"relaxation_and_ground_state": ["The learned potential PET-MAD, first guess at the structure, which DFT may not use (18 atoms): 20 s on 4 vCPUs (AMD EPYC).", "r²SCAN+rVV10 single point, 2 runs (18 atoms): 21 s (72 k-points) and 23 s (16 k-points, spin-polarised) on 4 vCPUs (AMD EPYC).", "r²SCAN+rVV10 relaxation (18 atoms, 16 k-points, 4 steps): 12 s on 16 vCPUs (AMD EPYC).", "r²SCAN+rVV10 single point with band energies, 3 runs (18 atoms, 54 k-points): from 9 s (bands at 16 k-points) to 14 s (bands at 48 k-points) on 16 vCPUs (AMD EPYC), summing to 34 s.", "Together these used 17 vCPU-minutes."]}}